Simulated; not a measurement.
{"formula": "TaNb4Rh5", "space_group": "P4/mmm", "property": "Bader charges", "method": {"name": "r²SCAN, with Bader's analysis of the density", "program": "our DFT code", "known_error": "In our tests on over 100 crystals, our DFT code's and VASP's mean charges of an element differed by 0.01 e in the median, and by about 0.3 e at most, in perchlorates, where our DFT code's match a calculation with all the electrons."}, "notes": ["A Bader charge is not an oxidation state: in a salt it's usually smaller, and in an alloy it also counts how the atoms share the space.", "Our own script averages the atoms' charges, and gives any maximum of the density on a bond between two like atoms of a non-metal or metalloid to those atoms.", "Electrons between the atoms, as in an electride, count as an atom's unless the density has a maximum there.", "The values leave out spin–orbit coupling."], "values": {"mean_charges_e": {"Ta": 1.1, "Nb": 1.03, "Rh": -1.04}, "mean_basin_volumes_Å3": {"Ta": 13.6, "Nb": 13.6, "Rh": 17.6}}, "structure": {"cell": {"a": 2.852, "c": 19.214}, "sites": [["Ta", "1a", 0, 0, 0], ["Nb", "2g", 0, 0, 0.1998], ["Nb", "2g", 0, 0, 0.3999], ["Rh", "1d", 0.5, 0.5, 0.5], ["Rh", "2h", 0.5, 0.5, 0.0984], ["Rh", "2h", 0.5, 0.5, 0.2998]], "relaxed_in": "r²SCAN", "starting_structure": "a calculated one from the Alexandria database"}, "ground_state": {"method": "r²SCAN", "program": "our DFT code", "energy_above_hull_meV_per_atom": 17, "magnetic_order": "none"}, "run_times": {"this_property": ["Our DFT code, r²SCAN single point with Bader charges (10 atoms, 576 k-points): 24 s on 4 vCPUs (AMD EPYC)."]}}